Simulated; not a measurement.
{"formula": "TeO2", "space_group": "C2/c", "property": "quasiparticle band gap", "method": {"name": "G₀W₀ from r²SCAN, without phonons or spin–orbit coupling, but for the values that name the coupling", "program": "dft", "known_error": "In our tests on 25 oxides such as SnO₂, CaO and LaAlO₃, G₀W₀ from r²SCAN missed 12 measured band gaps by 0.4 eV on average, either way, and lay 0.3 above 13 edges of absorption."}, "notes": ["For the gap with spin–orbit coupling, each band edge is moved as the coupling moves it in r²SCAN.", "Excitons absorb light below this gap: by some tens of meV in a covalent semiconductor, by up to several tenths of an eV in an oxide, and by 1 to 4 eV where molecular ions or separate groups, such as NO₂⁻ or VO₄³⁻, hold them.", "The DFT code gives the quasiparticle levels, and our own scripts extrapolate them in plane waves and k-points and interpolate them onto a denser mesh of k-points.", "Coordinates of k are in the reciprocal axes of the conventional cell."], "structure": {"cell": {"a": 7.236, "b": 4.925, "c": 5.256, "beta": 101}, "sites": [["Te", "4e", 0, 0.1785, 0.25], ["O", "8f", 0.1559, 0.0791, 0.6155]], "relaxed_in": "r²SCAN+rVV10", "starting_structure": "a calculated one from the Alexandria database"}, "values": {"band_gap_eV": 4.28, "gap_type": "indirect", "valence_top_at": "Γ", "conduction_bottom_at": "near k = (0.61, 0.02, 0.1)", "least_direct_gap_eV": 5.3, "least_direct_gap_at": "near k = (0.5, 0.11, 0.04)", "numerical_error_eV": 0.08, "quasiparticle_weight_at_valence_top": 0.78, "quasiparticle_weight_at_conduction_bottom": 0.82, "gap_between_the_same_states_in_r²SCAN_eV": 3.05, "gap_between_the_same_states_with_bare_exchange_eV": 10.5, "band_gap_with_spin_orbit_eV": 4.23, "least_direct_gap_with_spin_orbit_eV": 5.26}, "measured": ["Measured on TeO2 (amorphous): optical gap 3.37 eV.", "Measured on TeO2 (α, P41212): optical gap 3.75 eV.", "Measured on TeO2 (alpha-TeO2 (paratellurite), P41212): smallest direct gap 3.79 eV (powder, diffuse reflectance spectroscopy)."], "ground_state": {"method": "r²SCAN+rVV10", "program": "dft", "energy_above_hull_meV_per_atom": 11, "band_gap_eV": 3.02, "band_gap_with_spin_orbit_eV": 2.97, "magnetic_order": "none"}, "notes_on_the_results": {"notes": ["G₀W₀ starts from r²SCAN without rVV10, whose gap on this structure is 3.05 eV.", "On 72 k-points, with the screening and the empty bands cut off at 100 eV, G₀W₀'s gap is an unconverged 4.01 eV. Extrapolating the mesh, from 36 and 72 points, changes that by −0.01 eV. Extrapolating the basis, by runs with harder PAW files and cutoffs of up to 260 eV on a coarser mesh, and by a remainder that is fitted to higher cutoffs in small cells, changes it by +0.28 eV. An edge lies between the mesh's points, where the correction is interpolated. The numerical error is about ±0.08 eV, mostly from the basis.", "The remaining notes are on the crystal's structure and ground state.", "The crystal lies 11 meV per atom above another structure of this formula, a measured one (COD 1530871) in space group P4_32_12, whose strongest bonds, judged by their lengths, form a three-dimensional network."]}, "run_times": {"this_property": ["G₀W₀@r²SCAN quasiparticle energies with their ground state, 6 runs (6 atoms): from 5 s (8 k-points, 237 bands, 100 eV screening cutoff) to 23 s (8 k-points, 903 bands, 260 eV screening cutoff) on 4 vCPUs (AMD EPYC), summing to 69 s.", "r²SCAN+rVV10 single point with band energies, 2 runs (6 atoms, 128 k-points): 5 s (bands at 29 k-points) and 5 s (bands at 3 k-points) on 4 vCPUs (AMD EPYC).", "r²SCAN single point, 2 runs (6 atoms): 4 s (128 k-points) and 5 s (400 k-points) on 4 vCPUs (AMD EPYC).", "r²SCAN single point with band energies, 3 runs (6 atoms, 128 k-points): from 5 s (bands at 58 k-points) to 10 s (bands at 180 k-points) on 4 vCPUs (AMD EPYC), summing to 20 s.", "r²SCAN+SOC single point with band energies (6 atoms, 128 k-points, with a search for the band edges over many further k-points): 6 s on 16 vCPUs (AMD EPYC).", "r²SCAN single point with band energies (6 atoms, 128 k-points, bands at 3 k-points): 6 s on 4 vCPUs (AMD EPYC).", "Together these used 9.2 vCPU-minutes."]}}